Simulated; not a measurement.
{"material": "amorphous Al₆₆Mg₃₄ oxide", "family": "amorphous high-κ oxides", "design": {"base": "Al", "second": "Mg", "second_percent": 34, "third": null, "third_percent": 0, "fourth": null, "fourth_percent": 0, "nitrogen": 0}, "nominal_atomic_percent": {"Al": 28.33, "Mg": 14.59, "O": 57.08}, "method": "One cell of this glass, which learned potentials quenched from the melt and DFT then relaxed. One cell's values scatter about the glass's. Springs kept the hot anions from pairing. So fast a quench leaves more disorder than a real glass has, and the composition may really crystallise or unmix. VASP then calculated the cells in r²SCAN+rVV10 at one k-point, without spin. A cell counts as relaxed if no force is over 0.15 eV/Å. A learned potential proposes how the ions follow a strain or a field, and directions in which it slides are pinned. That can leave one cell's modulus a fifth too high. The moduli are Voigt's averages, an upper bound. Neighbours are counted within 1.32 times the cation's usual distance to its three nearest anions, and their means are over the cations. The mean bond length averages each kind of bond's median. The formation energy is from the elements' crystals and molecules, whose runs had their own cutoff and k-meshes, with no correction. The electrons' responses are plain r²SCAN's. The spectrum is of independent electrons on a finer mesh, with the empty bands raised by HSE06's shift. Tauc's line is fitted where α is 30,000 to 200,000 per cm, and no gap is given where it ends well below the cells' lowest transitions. The index is at 633 nm, from ε∞ in a finite field, with that spectrum's dispersion.", "check_against_measurements": {"summary": "Against measurements on dense films and bulk glasses of oxides and oxynitrides, this method's mean error, and its root-mean-square error in a change, were: density 1% low and 5% (45 cases); Young's modulus 18% low and 21% (29 cases); index 1% high and 3% (34 cases); dielectric constant κ 3% low and 37% (76 cases); Tauc gap 13% low and 23% (31 cases, and 1 with no value). Over amorphous materials of all sorts, they were 1% high and 2% for 50 bond lengths, and 1% high and 13% for 53 coordination numbers. No formation energy or thermal conductivity was compared.", "properties": {"density": {"bar": "met", "least_change_taken_as_resolved": "12%"}, "Young's modulus": {"bar": "missed, with an error in a change of 21% (23% among films), against a bar of 11% and 64% for predicting no change", "least_change_taken_as_resolved": "26%"}, "refractive index": {"bar": "missed, with an error in a change of 4.1% among films, against a bar of 3.5% and 19% for predicting no change", "least_change_taken_as_resolved": "7%"}, "dielectric constant κ": {"bar": "missed, with an error in a change of 37% (45% among films), against a bar of 15% and 90% for predicting no change", "least_change_taken_as_resolved": "57%"}, "Tauc gap": {"bar": "missed, with an error in a change of 23%, against a bar of 9% and 39% for predicting no change", "least_change_taken_as_resolved": "26%"}, "mean bond length": {"bar": "missed, with an error in a change of 2.7% among films, against a bar of 2% and 22% for predicting no change", "least_change_taken_as_resolved": "4%"}, "mean coordination number": {"bar": "missed, with an error in a change of 13% (15% among films), against a bar of 10% and 69% for predicting no change", "least_change_taken_as_resolved": "17%"}}}, "atoms_in_the_cell": {"Al": 28, "Mg": 15, "O": 57}, "density_g_per_cm3": 2.948, "youngs_modulus_gpa": 124.581, "mean_coordination": 4.535, "mean_bond_length_angstrom": 1.875, "formation_energy_ev_per_atom": -3.13, "static_dielectric_constant": 7.871, "refractive_index": 1.645, "tauc_gap_ev": 4.987, "bulk_modulus_gpa": 101.946, "shear_modulus_gpa": 48.052, "electronic_dielectric_constant": 2.662, "hse06_gap_between_levels_at_gamma_ev": 4.821, "failures": [], "structure_from_the_learned_potential": {"cubic_cell_side_angstrom": 10.461, "positions_angstrom": {"Al": [[3.231, 9.224, 1.527], [3.504, 1.809, 0.11], [8.422, 4.639, 3.452], [6.229, 7.351, 1.246], [0.538, 0.101, 2.772], [8.407, 1.353, 3.226], [1.567, 8.249, 4.186], [5.616, 3.714, 7.096], [1.352, 3.771, 1.394], [8.573, 4.821, 7.907], [2.126, 0.652, 5.457], [10.059, 9.871, 8.578], [5.904, 3.244, 3.76], [4.214, 1.084, 7.916], [5.82, 6.034, 8.887], [0.903, 5.532, 6.903], [9.046, 10.12, 5.446], [5.254, 9.824, 10.226], [1.711, 6.637, 1.342], [5.297, 5.759, 3.404], [0.862, 8.764, 0.089], [0.874, 5.487, 4.134], [8.924, 4.242, 0.358], [4.422, 8.177, 4.458], [8.049, 2.597, 5.825], [3.901, 6.33, 6.5], [6.941, 8.942, 3.842], [9.62, 1.776, 0.154]], "Mg": [[5.615, 0.887, 5.263], [8.733, 7.181, 10.318], [4.481, 4.425, 0.93], [5.902, 1.212, 1.87], [9.406, 7.212, 5.612], [9.526, 7.32, 2.563], [3.271, 2.44, 3.115], [0.476, 2.693, 4.558], [0.194, 2.506, 7.89], [2.655, 5.205, 9.122], [5.184, 8.773, 7.037], [1.839, 8.324, 7.04], [2.494, 3.333, 6.762], [6.502, 2.112, 9.709], [8.167, 9.803, 1.06]], "O": [[0.009, 3.302, 0.428], [3.02, 1.858, 8.898], [5.699, 9.373, 5.144], [4.092, 4.462, 6.735], [1.45, 10.057, 1.278], [2.539, 2.543, 1.318], [6.747, 7.072, 9.952], [2.217, 5.119, 0.655], [4.441, 4.092, 3.143], [4.977, 1.63, 3.596], [7.889, 7.952, 1.673], [8.68, 5.093, 1.799], [2.5, 7.943, 0.526], [5.455, 5.869, 1.657], [5.26, 6.935, 7.51], [9.452, 9.531, 7.011], [5.073, 2.561, 0.503], [9.435, 9.144, 10.088], [1.695, 6.648, 3.085], [3.969, 0.226, 0.719], [0.112, 7.185, 0.813], [7.735, 0.893, 5.532], [8.16, 2.739, 10.332], [3.58, 8.2, 6.085], [5.618, 2.173, 7.969], [0.963, 3.999, 3.062], [6.691, 0.294, 0.124], [8.95, 5.353, 9.515], [7.22, 2.565, 2.714], [0.215, 8.85, 3.207], [1.827, 1.209, 3.749], [6.764, 4.908, 3.962], [3.177, 8.845, 3.329], [6.791, 4.802, 7.889], [1.177, 1.884, 6.298], [2.353, 6.412, 7.552], [8.872, 3.187, 7.247], [4.534, 5.071, 9.533], [4.852, 9.991, 8.513], [10.134, 1.094, 9.105], [9.542, 5.927, 4.053], [1.154, 9.046, 8.778], [3.752, 0.999, 6.21], [9.817, 0.679, 4.157], [7.282, 10.395, 2.871], [8.98, 3.162, 4.404], [1.3, 4.457, 5.513], [9.607, 5.914, 7.015], [9.51, 0.901, 1.707], [4.274, 6.36, 4.721], [1.241, 4.171, 8.104], [5.001, 8.581, 0.949], [5.84, 7.675, 3.319], [6.304, 2.995, 5.584], [1.465, 9.54, 5.499], [0.942, 7.033, 5.458], [8.389, 8.608, 4.745]]}}, "structure_relaxed_by_dft": {"cubic_cell_side_angstrom": 10.461, "positions_angstrom": {"Al": [[3.233, 9.227, 1.521], [3.495, 1.811, 0.109], [8.429, 4.643, 3.458], [6.23, 7.356, 1.246], [0.533, 0.096, 2.779], [8.4, 1.343, 3.22], [1.565, 8.247, 4.186], [5.616, 3.715, 7.091], [1.353, 3.766, 1.401], [8.574, 4.819, 7.91], [2.116, 0.653, 5.461], [10.062, 9.874, 8.586], [5.909, 3.244, 3.75], [4.211, 1.085, 7.909], [5.821, 6.035, 8.882], [0.907, 5.536, 6.904], [9.048, 10.123, 5.447], [5.258, 9.814, 10.219], [1.723, 6.632, 1.339], [5.298, 5.764, 3.399], [0.87, 8.762, 0.094], [0.878, 5.485, 4.141], [8.923, 4.245, 0.364], [4.418, 8.177, 4.456], [8.047, 2.596, 5.825], [3.9, 6.325, 6.492], [6.936, 8.941, 3.852], [9.615, 1.779, 0.158]], "Mg": [[5.615, 0.893, 5.261], [8.731, 7.181, 10.312], [4.489, 4.424, 0.928], [5.899, 1.21, 1.864], [9.407, 7.208, 5.61], [9.534, 7.301, 2.553], [3.275, 2.444, 3.127], [0.472, 2.702, 4.564], [0.195, 2.511, 7.902], [2.651, 5.204, 9.126], [5.186, 8.767, 7.029], [1.847, 8.328, 7.045], [2.49, 3.33, 6.775], [6.5, 2.118, 9.704], [8.166, 9.799, 1.065]], "O": [[0.005, 3.303, 0.439], [3.019, 1.861, 8.893], [5.692, 9.376, 5.143], [4.088, 4.456, 6.718], [1.452, 10.051, 1.289], [2.537, 2.534, 1.33], [6.742, 7.083, 9.947], [2.223, 5.11, 0.659], [4.444, 4.092, 3.134], [4.978, 1.628, 3.591], [7.896, 7.943, 1.667], [8.685, 5.101, 1.805], [2.508, 7.94, 0.523], [5.458, 5.871, 1.65], [5.27, 6.926, 7.493], [9.454, 9.544, 7.017], [5.068, 2.559, 0.501], [9.438, 9.145, 10.095], [1.687, 6.648, 3.082], [3.964, 0.224, 0.698], [0.121, 7.182, 0.802], [7.73, 0.892, 5.525], [8.156, 2.745, 10.328], [3.578, 8.198, 6.082], [5.614, 2.17, 7.96], [0.955, 4.0, 3.067], [6.693, 0.292, 0.12], [8.945, 5.356, 9.518], [7.221, 2.556, 2.711], [0.204, 8.844, 3.212], [1.822, 1.217, 3.757], [6.766, 4.91, 3.953], [3.174, 8.842, 3.322], [6.792, 4.799, 7.89], [1.17, 1.886, 6.303], [2.359, 6.413, 7.553], [8.873, 3.186, 7.246], [4.534, 5.066, 9.525], [4.856, 9.994, 8.504], [10.136, 1.096, 9.113], [9.548, 5.926, 4.058], [1.155, 9.04, 8.78], [3.744, 1.008, 6.204], [9.813, 0.683, 4.154], [7.278, 10.383, 2.868], [8.978, 3.169, 4.408], [1.306, 4.455, 5.518], [9.61, 5.917, 7.024], [9.506, 0.898, 1.707], [4.269, 6.358, 4.713], [1.238, 4.176, 8.109], [5.003, 8.589, 0.962], [5.844, 7.673, 3.32], [6.301, 2.999, 5.579], [1.456, 9.539, 5.498], [0.946, 7.026, 5.46], [8.379, 8.609, 4.763]]}}, "run_times": ["melt and quench on the learned potential PET-MAD-S 1.6 (with VASP's single points, to correct its pressure), 6 runs (98 to 100 atoms): 5,500 to 12,747 s each on 4 vCPUs (AMD EPYC).", "r²SCAN+rVV10 relaxation in VASP, 6 runs (98 to 100 atoms): 167 to 537 s each on 16 vCPUs (AMD EPYC, Intel Xeon).", "r²SCAN response to a field in VASP, 4 runs (98 to 100 atoms): 718 to 1,243 s each on 16 vCPUs (AMD EPYC).", "r²SCAN+rVV10 force constants in VASP, 4 runs (98 to 100 atoms): 609 to 1,069 s each on 16 vCPUs (AMD EPYC).", "r²SCAN+rVV10 elastic constants in VASP, 6 runs (98 to 100 atoms): 534 to 1,106 s each on 16 vCPUs (AMD EPYC).", "HSE06 levels in VASP, 4 runs (98 to 100 atoms): 93 to 196 s each on 16 vCPUs (AMD EPYC, Intel Xeon).", "r²SCAN optical spectrum in VASP, 4 runs (98 to 100 atoms): 336 to 815 s each on 16 vCPUs (AMD EPYC, Intel Xeon)."]}